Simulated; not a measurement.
{"formula": "C14H12BrNO2", "space_group": "Pc", "property": "electric field gradients and quadrupole couplings", "method": {"name": "r²SCAN+rVV10", "program": "dft", "known_error": "In our tests on 74 crystals, 83 quadrupole couplings of various elements lay typically 10% from the measured ones, and within 25% four times in five, though small ones can be far off."}, "notes": ["The gradients are for atoms at rest. Vzz is the tensor's principal value of largest size. A coupling is the size of eQVzz/h, for the isotope's tabulated quadrupole moment Q (Stone, IAEA, INDC(NDS)-0833, 2021). A site's number counts its element's sites in the structure's order.", "Our tests had no ²H, and no ¹⁴N in a molecule. Where water or a CH₃, NH₃ or NH₄ group turns, a measured coupling is an average, and can be far smaller.", "The remaining notes are on the crystal's structure and ground state.", "In a crystal of molecules, the gap in r²SCAN+rVV10 was typically 35 to 45% narrower than by G₀W₀ in our tests."], "values": {"sites": {"C1": {"Vzz_1e21_V_per_m2": -2.45, "asymmetry": 0.66}, "C2": {"Vzz_1e21_V_per_m2": 2.53, "asymmetry": 0.12}, "C3": {"Vzz_1e21_V_per_m2": 3.9, "asymmetry": 0.26}, "C4": {"Vzz_1e21_V_per_m2": 1.68, "asymmetry": 0.29}, "C5": {"Vzz_1e21_V_per_m2": -3.26, "asymmetry": 0.08}, "C6": {"Vzz_1e21_V_per_m2": 2.27, "asymmetry": 0.11}, "C7": {"Vzz_1e21_V_per_m2": 2.05, "asymmetry": 0.13}, "C8": {"Vzz_1e21_V_per_m2": -3.2, "asymmetry": 0.4}, "C9": {"Vzz_1e21_V_per_m2": 2.55, "asymmetry": 0.18}, "C10": {"Vzz_1e21_V_per_m2": 4.32, "asymmetry": 0.12}, "C11": {"Vzz_1e21_V_per_m2": -3.53, "asymmetry": 0.69}, "C12": {"Vzz_1e21_V_per_m2": 2.32, "asymmetry": 0.25}, "C13": {"Vzz_1e21_V_per_m2": 2.25, "asymmetry": 0.09}, "C14": {"Vzz_1e21_V_per_m2": 3.01, "asymmetry": 0.11}, "H1": {"Vzz_1e21_V_per_m2": 2.88, "asymmetry": 0.09, "isotope": "2H", "quadrupole_coupling_size_MHz": 0.199, "highest_NQR_line_MHz": 0.154}, "H2": {"Vzz_1e21_V_per_m2": 2.29, "asymmetry": 0.27, "isotope": "2H", "quadrupole_coupling_size_MHz": 0.159, "highest_NQR_line_MHz": 0.129}, "H3": {"Vzz_1e21_V_per_m2": 2.64, "asymmetry": 0.08, "isotope": "2H", "quadrupole_coupling_size_MHz": 0.182, "highest_NQR_line_MHz": 0.141}, "H4": {"Vzz_1e21_V_per_m2": 2.86, "asymmetry": 0.08, "isotope": "2H", "quadrupole_coupling_size_MHz": 0.197, "highest_NQR_line_MHz": 0.152}, "H5": {"Vzz_1e21_V_per_m2": 2.88, "asymmetry": 0.07, "isotope": "2H", "quadrupole_coupling_size_MHz": 0.199, "highest_NQR_line_MHz": 0.153}, "H6": {"Vzz_1e21_V_per_m2": 2.87, "asymmetry": 0.08, "isotope": "2H", "quadrupole_coupling_size_MHz": 0.198, "highest_NQR_line_MHz": 0.153}, "H7": {"Vzz_1e21_V_per_m2": 2.66, "asymmetry": 0.08, "isotope": "2H", "quadrupole_coupling_size_MHz": 0.184, "highest_NQR_line_MHz": 0.142}, "H8": {"Vzz_1e21_V_per_m2": 2.66, "asymmetry": 0.08, "isotope": "2H", "quadrupole_coupling_size_MHz": 0.184, "highest_NQR_line_MHz": 0.141}, "H9": {"Vzz_1e21_V_per_m2": 2.77, "asymmetry": 0.08, "isotope": "2H", "quadrupole_coupling_size_MHz": 0.191, "highest_NQR_line_MHz": 0.147}, "H10": {"Vzz_1e21_V_per_m2": 2.91, "asymmetry": 0.07, "isotope": "2H", "quadrupole_coupling_size_MHz": 0.201, "highest_NQR_line_MHz": 0.154}, "H11": {"Vzz_1e21_V_per_m2": 2.88, "asymmetry": 0.07, "isotope": "2H", "quadrupole_coupling_size_MHz": 0.199, "highest_NQR_line_MHz": 0.153}, "H12": {"Vzz_1e21_V_per_m2": 2.86, "asymmetry": 0.06, "isotope": "2H", "quadrupole_coupling_size_MHz": 0.197, "highest_NQR_line_MHz": 0.151}, "O1": {"Vzz_1e21_V_per_m2": 13.6, "asymmetry": 0.54, "isotope": "17O", "quadrupole_coupling_size_MHz": 8.45, "highest_NQR_line_MHz": 2.41}, "O2": {"Vzz_1e21_V_per_m2": 17.5, "asymmetry": 0.78, "isotope": "17O", "quadrupole_coupling_size_MHz": 10.8, "highest_NQR_line_MHz": 2.97}, "N": {"Vzz_1e21_V_per_m2": -7.49, "asymmetry": 0.1, "isotope": "14N", "quadrupole_coupling_size_MHz": 3.7, "highest_NQR_line_MHz": 2.87}, "Br": {"Vzz_1e21_V_per_m2": 72.9, "asymmetry": 0.08, "Vzz_axis": "towards a neighbouring C", "isotope": "79Br", "quadrupole_coupling_size_MHz": 544, "highest_NQR_line_MHz": 272}}}, "structure": {"cell": {"a": 12.549, "b": 4.339, "c": 11.818, "beta": 113.32}, "sites": [["C", "2a", 0, 0.018, 0], ["C", "2a", 0.0054, 0.1415, 0.8927], ["C", "2a", 0.1576, 0.3159, 0.5454], ["C", "2a", 0.2423, 0.4708, 0.123], ["C", "2a", 0.2421, 0.3726, 0.237], ["C", "2a", 0.3279, 0.3611, 0.0853], ["C", "2a", 0.3278, 0.1703, 0.31], ["C", "2a", 0.4139, 0.1641, 0.1595], ["C", "2a", 0.4137, 0.0678, 0.2726], ["C", "2a", 0.5903, 0.0967, 0.6954], ["C", "2a", 0.828, 0.3185, 0.9608], ["C", "2a", 0.8323, 0.4421, 0.8545], ["C", "2a", 0.9102, 0.1115, 0.0344], ["C", "2a", 0.9225, 0.3508, 0.8218], ["H", "2a", 0.0751, 0.0794, 0.8649], ["H", "2a", 0.1109, 0.378, 0.7094], ["H", "2a", 0.1625, 0.2663, 0.4571], ["H", "2a", 0.3283, 0.4354, -0.0021], ["H", "2a", 0.3279, 0.0917, 0.3971], ["H", "2a", 0.4789, 0.0896, 0.8318], ["H", "2a", 0.5634, 0.3288, 0.7095], ["H", "2a", 0.6318, -0.0167, 0.785], ["H", "2a", 0.6512, 0.11, 0.651], ["H", "2a", 0.7685, 0.392, 0.2993], ["H", "2a", 0.9055, 0.0172, 0.1171], ["H", "2a", 0.9285, 0.4502, 0.7403], ["O", "2a", 0.1601, 0.4723, 0.2747], ["O", "2a", 0.4947, 0.0783, 0.1152], ["N", "2a", 0.0797, 0.1937, 0.5776], ["Br", "2a", 0.7042, 0.4371, 0.0063]], "relaxed_in": "r²SCAN+rVV10", "starting_structure": "a measured one from the Crystallography Open Database"}, "ground_state": {"method": "r²SCAN+rVV10", "program": "dft", "energy_above_hull_meV_per_atom": 265, "magnetic_order": "none"}, "notes_on_the_results": {"notes": ["Among the atoms of Br, Vzz lies along 2 different directions.", "By Löwdin's projections, Br's p orbital along the axis of Vzz holds 1.21 electrons, and the two across it 1.94 each on average. These counts move charge from anions to cations, so they compare only between sites with like neighbours, and to about 0.03 electron. In our tests such counts followed large changes of a gradient, but not always those of about 10%.", "The remaining notes are on the crystal's structure and ground state.", "Its volume ends 7% smaller than in the measured structure from which it began. The calculation leaves out thermal and zero-point expansion."]}, "run_times": {"this_property": ["r²SCAN+rVV10 single point with electric field gradients (60 atoms, 72 k-points): 54 s on 16 vCPUs (Intel Xeon).", "r²SCAN+rVV10 single point (60 atoms, 72 k-points): 61 s on 16 vCPUs (Intel Xeon).", "Together these used 31 vCPU-minutes."]}}